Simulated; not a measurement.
{"formula": "Fr2BaZn3F12", "space_group": "R-3m", "property": "electric field gradients and quadrupole couplings", "method": {"name": "r²SCAN", "program": "dft", "known_error": "In our tests on 74 crystals, none a known magnet or with a U, 83 quadrupole couplings lay typically 10% from the measured ones, but small ones can be far off, and in four salts with nearly degenerate d orbitals Fe's Mössbauer splittings were mostly 1.6 to 3 times too large."}, "notes": ["The gradients are for atoms at rest. Vzz is the tensor's principal value of largest size. A coupling is the size of eQVzz/h, for the isotope's tabulated quadrupole moment Q (Stone, IAEA, INDC(NDS)-0833, 2021). A site's number counts its element's sites in the structure's order.", "We haven't compared a gradient at Fr with measurement, so the known error doesn't cover it.", "The gradients are those of the magnetic state, whose order, uneven filling of the orbitals or slight distortion can give a site a gradient or an asymmetry that the structure's symmetry forbids. Where it makes a site's atoms differ, the largest is given. An NQR line leaves out the hyperfine field of that order, which would split it.", "The values leave out spin–orbit coupling.", "The remaining notes are on the crystal's structure and ground state.", "Nearly all the compounds of Fr from which the hull is built are copies of like elements' compounds, so a missing competing phase is likelier than usual.", "Without a U, r²SCAN can turn an insulating oxide or halide with moments into a metal.", "r²SCAN can give a metal moments that are too large, or that the real one lacks, and can choose the wrong order."], "caution": "Some of these results are doubtful; see the notes after them.", "structure": {"cell": {"a": 7.621, "c": 18.004}, "sites": [["Fr", "6c", 0, 0, 0.3919], ["Ba", "3a", 0, 0, 0], ["Zn", "9d", 0.5, 0, 0.5], ["F", "18h", 0.1233, 0.8767, 0.1512], ["F", "18h", 0.1513, 0.8487, 0.7293]], "relaxed_in": "r²SCAN", "starting_structure": "a guess, made by putting other elements into another crystal's structure, with its cell estimated from like compounds, by learned potentials and a fit to DFT's volumes"}, "values": {"sites": {"Fr": {"Vzz_1e21_V_per_m2": -10.9, "asymmetry": 0.0}, "Ba": {"Vzz_1e21_V_per_m2": 8.37, "asymmetry": 0.0, "isotope": "137Ba", "quadrupole_coupling_size_MHz": 47.8, "highest_NQR_line_MHz": 23.9}, "Zn": {"Vzz_1e21_V_per_m2": -1.9, "asymmetry": 0.96, "Vzz_axis": "at 79° to its shortest bond (to F)", "isotope": "67Zn", "quadrupole_coupling_size_MHz": 5.59, "highest_NQR_line_MHz": 1.49}, "F1": {"Vzz_1e21_V_per_m2": 13.5, "asymmetry": 0.09}, "F2": {"Vzz_1e21_V_per_m2": 13.5, "asymmetry": 0.03}}}, "ground_state": {"method": "r²SCAN", "program": "dft", "energy_above_hull_meV_per_atom": 0, "magnetic_order": "ferromagnetic", "kind_of_order_is_decided_in_this_method": false}, "notes_on_the_results": {"notes": ["At Zn, a coarser mesh of k-points changes the gradient by 5%.", "At Fr, Ba, F1 and F2, a coarser mesh of k-points may change the gradient by up to a quarter, or by 0.04 × 10²¹ V/m² where it is small.", "Where the asymmetry is near 1, Vzz's sign and axis say little.", "The remaining notes are on the crystal's structure and ground state.", "The magnetic order is undecided, since the lowest states are too close to rank with confidence.", "The ground state's Fermi level lies about 0.3 eV below a gap of about 5.9 eV, with 2 holes between them for every 18 atoms."]}, "run_times": {"this_property": ["r²SCAN single point with electric field gradients, 2 runs (18 atoms, spin-polarised): 40 s (7×7×7 k-mesh) and 87 s (676 k-points) on 16 vCPUs (Intel Xeon)."]}}